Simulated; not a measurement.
{"formula": "C18H4F10O6", "space_group": "Aea2", "property": "relaxed structure and formation energy", "method": {"name": "r²SCAN+rVV10", "program": "dft", "known_error": "On molecular and organic crystals with hydrogen in our tests, none with a Hubbard U, it put 14 formation energies 0.1 eV per atom below their measured enthalpies, and made volumes 5% too small, on average. Its competing phases and elements may have used any of our builds. Put on one zero, their energies agreed within 0.13 meV per atom in nine of ten, but about one magnetic run in fifty ended in another state."}, "notes": ["A learned potential took the relaxation's first steps, and DFT finished it. No distortion of lower symmetry was looked for, except any that an order of spins or orbitals brings, so the crystal may be unstable against one.", "The hull is built from a list of measured and predicted phases of these elements, in the same method. Most of those were relaxed by a learned potential and then loosely by DFT, which in a few left the potential's cell as it was.", "The cohesive energy is relative to free atoms, and not to free molecules.", "An organic compound can lie far above the hull and still keep, since its bonds change only over high barriers.", "The groups are judged by their atoms' distances, and leave out bonds to metals.", "A label such as C1 counts that element's sites, in the structure's order.", "The formation energy is relative to graphite, H₂ molecules, O₂ molecules and F₂ molecules.", "Our list of phases has no other structure of this formula, so none was compared.", "In a crystal of molecules, the gap in r²SCAN+rVV10 was typically 35 to 45% narrower than by G₀W₀ in our tests."], "structure": {"cell": {"a": 16.019, "b": 9.753, "c": 10.861}, "sites": [["C", "8b", 0.0126, 0.0582, -0.0064], ["C", "8b", 0.0463, 0.195, 0], ["C", "8b", 0.0959, 0.2046, 0.2014], ["C", "8b", 0.1328, 0.0945, 0.5851], ["C", "8b", 0.1345, 0.0931, 0.4574], ["C", "8b", 0.1597, 0.2099, 0.6484], ["C", "8b", 0.1616, 0.2075, 0.3924], ["C", "8b", 0.1863, 0.3247, 0.5844], ["C", "8b", 0.1866, 0.3235, 0.4567], ["H", "8b", -0.0006, 0.2679, 0.0316], ["H", "8b", 0.0704, 0.2291, 0.912], ["O", "8b", 0.0271, 0.2085, 0.2452], ["O", "8b", 0.1172, 0.2002, 0.0838], ["O", "8b", 0.1686, 0.2058, 0.2666], ["F", "8b", 0.1046, 0.4864, 0.1474], ["F", "8b", 0.1091, 0.4819, 0.8972], ["F", "8b", 0.1596, 0.2101, 0.7705], ["F", "8b", 0.2103, 0.4351, 0.3959], ["F", "8b", 0.2107, 0.4357, 0.6455]], "relaxed_in": "r²SCAN+rVV10", "before_relaxation": {"source": "a measured one from the Crystallography Open Database", "space_group": "Aea2", "cell": {"a": 16.323, "b": 9.938, "c": 10.988}, "sites": [["C", "8b", 0.0134, 0.0565, 0], ["C", "8b", 0.0482, 0.1914, 0.0037], ["C", "8b", 0.097, 0.2038, 0.2036], ["C", "8b", 0.1322, 0.0946, 0.5849], ["C", "8b", 0.1337, 0.0919, 0.4577], ["C", "8b", 0.1589, 0.2072, 0.6456], ["C", "8b", 0.1607, 0.2036, 0.3926], ["C", "8b", 0.1863, 0.3195, 0.5821], ["C", "8b", 0.1865, 0.3174, 0.4554], ["H", "8b", 0.0025, 0.2645, 0.0295], ["H", "8b", 0.0727, 0.2218, 0.9156], ["O", "8b", 0.0295, 0.2116, 0.2464], ["O", "8b", 0.1177, 0.1968, 0.0874], ["O", "8b", 0.168, 0.1997, 0.2677], ["F", "8b", 0.1048, 0.4885, 0.1453], ["F", "8b", 0.1077, 0.4831, 0.899], ["F", "8b", 0.1591, 0.2099, 0.7666], ["F", "8b", 0.211, 0.4258, 0.3957], ["F", "8b", 0.2115, 0.428, 0.6422]]}}, "values": {"formation_energy_eV_per_atom": -0.696, "energy_above_hull_meV_per_atom": 387, "cohesive_energy_eV_per_atom": 5.28, "band_gap_eV": 4.11, "gap_is_direct": true, "least_direct_gap_eV": 4.11, "density_g_per_cm3": 1.98, "volume_Å3_per_atom": 11.16, "magnetic_order": "none", "covalent_groups_of_non_metals_per_formula_unit": {"C18H4F10O6": 1}, "dimensions_of_bonding": 0, "is_polar": true, "nearest_neighbours_Å": {"C–H": 1.08, "C–C": 1.2, "C–O": 1.2, "C–F": 1.33}, "neighbours": {"C1": "2 C at 1.20 and 1.44 Å (176° apart)", "C2": "2 H at 1.08 and 1.09 Å (109° apart), 1 C at 1.44 Å and 1 O at 1.46 Å (C–C–O 111°)", "C3": "3 O (1 at 1.20, 1 at 1.32 and 1 at 1.36 Å)", "C4, C5, C6, C8 and C9": "1 F at 1.33 Å and 2 C at 1.38 to 1.39 Å", "C7": "1 O at 1.37 Å and 2 C at 1.39 Å", "H1 and H2": "1 C at 1.08 to 1.09 Å", "O1": "1 C at 1.20 Å", "O2 and O3": "2 C at 1.32 to 1.46 Å (114 to 117° apart)", "F1, F2, F3, F4 and F5": "1 C at 1.33 Å"}, "lowest_mixture_of_other_formulas": [{"formula": "C", "share_of_atoms": 0.355}, {"formula": "CO2", "space_group": "Pa-3", "share_of_atoms": 0.237, "formation_energy_eV_per_atom": -1.384, "structure_is_from": "the Materials Project"}, {"formula": "HF", "space_group": "Cmc2_1", "share_of_atoms": 0.21, "formation_energy_eV_per_atom": -1.678, "structure_is_from": "our own calculations"}, {"formula": "CF4", "space_group": "C2/c", "share_of_atoms": 0.197, "formation_energy_eV_per_atom": -2.036, "structure_is_from": "the Materials Project"}], "energy_above_that_mixture_meV_per_atom": 387}, "measured": ["Measured at 90 K: a = 16.323 Å, b = 9.938 Å and c = 10.988 Å (Dikundwar et al., CrystEngComm, 2011; COD 7205429). The relaxed volume is 4.8% smaller. In the measured cell, the relaxed fractional coordinates put every atom within 0.10 Å of its measured place."], "notes_on_the_results": {"notes": ["The strongest bonds, judged by their lengths, form separate C₁₈H₄O₆F₁₀ groups, and the shortest contact between those is H–F at 2.11 Å. Between atoms other than H it is O–F at 2.75 Å.", "No moments survive from a start with parallel spins.", "The band gap is direct, at Γ. The valence bands are as high at the zone-boundary point k = (0, 0, 1), to within 0.01 eV. Here k is in the reciprocal axes of the conventional cell."]}, "run_times": {"relaxation_and_ground_state": ["The learned potential PET-MAD, first guess at the structure, which DFT may not use (76 atoms): 37 s on 4 vCPUs (AMD EPYC).", "r²SCAN+rVV10 single point (76 atoms, 16 k-points, spin-polarised): 23 s on 16 vCPUs (Intel Xeon).", "r²SCAN+rVV10 relaxation, 2 runs (76 atoms): 31 s (16 k-points, 13 steps) and 43 s (48 k-points, 2 steps) on 16 vCPUs.", "r²SCAN+rVV10 single point with band energies, 2 runs (76 atoms, 16 k-points): 28 s (bands at 8 k-points) and 45 s (bands at 29 k-points) on 16 vCPUs (Intel Xeon).", "Together these used 48 vCPU-minutes."]}}